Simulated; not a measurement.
{"formula": "MgZnTe2", "space_group": "Pmc2_1", "property": "infrared spectrum", "method": {"name": "r²SCAN+rVV10, from the harmonic vibrations at Γ and the Born charges, with the response to a field in r²SCAN", "program": "dft", "known_error": "In our tests of r²SCAN on 200 measured infrared and Raman lines of 41 crystals, half of the frequencies were within 1.6% and nine in ten within 7%, soft ones worst, but no intensity was compared with a measurement."}, "notes": ["By symmetry, the optical modes are 4A2, seen in Raman spectra alone; and 7A1 + 3B1 + 7B2, seen in both Raman and infrared spectra.", "Only a few kinds of bond are examined in naming a mode's motion, so it may also stretch others.", "The lines are at their harmonic, transverse frequencies. Stability away from Γ wasn't calculated. Intensities are areas, averaged over directions and for a mole of the formula as it's written. A relative one has the largest as 100, and is null where symmetry forbids the line. Brackets give the direction of the field that is absorbed. Only the main shares of the kinetic energy are given.", "The values leave out spin–orbit coupling.", "The remaining notes are on the crystal's structure and ground state.", "The gap in r²SCAN+rVV10 is typically 20 to 30% too narrow, by our tests.", "With spin–orbit coupling a gap in r²SCAN+rVV10 is usually too narrow, so it needn't be nearer the real one than the gap without."], "values": {"infrared_active_lines": 17, "strongest_line_cm-1": 250, "its_intensity_km_per_mol": 153, "total_intensity_km_per_mol": 810, "highest_polar_longitudinal_frequency_cm-1": 289, "lines": [{"frequency_cm-1": 38, "symmetry": "A2", "relative_intensity": null, "raman_active": true, "kinetic_energy": "Te 63%, Zn 37%"}, {"frequency_cm-1": 40, "symmetry": "A1 (∥ c)", "relative_intensity": 0, "raman_active": true, "kinetic_energy": "Te 73%, Zn 20%"}, {"frequency_cm-1": 41, "symmetry": "A2", "relative_intensity": null, "raman_active": true, "kinetic_energy": "Te 84%, Mg 16%"}, {"frequency_cm-1": 53, "symmetry": "B1 (∥ a)", "relative_intensity": 0, "raman_active": true, "kinetic_energy": "Te 69%, Zn 21%"}, {"frequency_cm-1": 63, "symmetry": "B2 (∥ b)", "relative_intensity": 0, "raman_active": true, "kinetic_energy": "Te 71%, Zn 21%"}, {"frequency_cm-1": 74, "symmetry": "A1 (∥ c)", "relative_intensity": 0, "raman_active": true, "kinetic_energy": "Te 65%, Zn 26%"}, {"frequency_cm-1": 113, "symmetry": "B2 (∥ b)", "relative_intensity": 0, "raman_active": true, "kinetic_energy": "Te 88%"}, {"frequency_cm-1": 128, "symmetry": "A1 (∥ c)", "relative_intensity": 0, "raman_active": true, "kinetic_energy": "Te 98%"}, {"frequency_cm-1": 130, "symmetry": "B2 (∥ b)", "relative_intensity": 0, "raman_active": true, "kinetic_energy": "Te 91%"}, {"frequency_cm-1": 162, "symmetry": "A2", "relative_intensity": null, "raman_active": true, "kinetic_energy": "Zn 63%, Te 37%", "motion": "stretches Zn–Te"}, {"frequency_cm-1": 162, "symmetry": "B1 (∥ a)", "relative_intensity": 60, "raman_active": true, "kinetic_energy": "Zn 60%, Te 40%", "motion": "stretches Zn–Te"}, {"frequency_cm-1": 167, "symmetry": "A1 (∥ c)", "relative_intensity": 11, "raman_active": true, "kinetic_energy": "Zn 77%, Te 23%", "motion": "stretches Zn–Te"}, {"frequency_cm-1": 172, "symmetry": "B2 (∥ b)", "relative_intensity": 19, "raman_active": true, "kinetic_energy": "Zn 66%, Te 34%", "motion": "stretches Zn–Te"}, {"frequency_cm-1": 176, "symmetry": "A1 (∥ c)", "relative_intensity": 49, "raman_active": true, "kinetic_energy": "Zn 56%, Te 44%", "motion": "stretches Zn–Te"}, {"frequency_cm-1": 179, "symmetry": "B2 (∥ b)", "relative_intensity": 41, "raman_active": true, "kinetic_energy": "Zn 74%, Te 26%", "motion": "stretches Zn–Te"}, {"frequency_cm-1": 242, "symmetry": "A1 (∥ c)", "relative_intensity": 68, "raman_active": true, "kinetic_energy": "Mg 83%, Te 17%", "motion": "stretches Mg–Te"}, {"frequency_cm-1": 250, "symmetry": "B1 (∥ a)", "relative_intensity": 100, "raman_active": true, "kinetic_energy": "Mg 83%, Te 17%", "motion": "stretches Mg–Te"}, {"frequency_cm-1": 250, "symmetry": "A2", "relative_intensity": null, "raman_active": true, "kinetic_energy": "Mg 84%, Te 16%", "motion": "stretches Mg–Te"}, {"frequency_cm-1": 259, "symmetry": "B2 (∥ b)", "relative_intensity": 45, "raman_active": true, "kinetic_energy": "Mg 91%", "motion": "stretches Mg–Te"}, {"frequency_cm-1": 262, "symmetry": "A1 (∥ c)", "relative_intensity": 59, "raman_active": true, "kinetic_energy": "Mg 92%", "motion": "stretches Mg–Te"}, {"frequency_cm-1": 265, "symmetry": "B2 (∥ b)", "relative_intensity": 77, "raman_active": true, "kinetic_energy": "Mg 90%", "motion": "stretches Mg–Te"}]}, "structure": {"cell": {"a": 4.402, "b": 7.691, "c": 7.265}, "sites": [["Mg", "2a", 0, 0.1698, 0], ["Zn", "2b", 0.5, 0.3372, 0.4986], ["Te", "2a", 0, 0.1757, 0.3836], ["Te", "2b", 0.5, 0.3449, 0.8629]], "relaxed_in": "r²SCAN+rVV10", "starting_structure": "a calculated one from the Alexandria database"}, "ground_state": {"method": "r²SCAN+rVV10", "program": "dft", "energy_above_hull_meV_per_atom": 21, "magnetic_order": "none"}, "notes_on_the_results": {"notes": ["The Born charges, as means over directions and each element's atoms, are 1.93 for Mg, 2.00 for Zn and −1.96 for Te."]}, "run_times": {"this_property": ["r²SCAN+rVV10 finite-difference Γ-point phonons with their ground state (8 atoms, 60 k-points): 54 s on 16 vCPUs (Intel Xeon).", "r²SCAN DFPT permittivity and Born charges with their ground state (8 atoms, 60 k-points, 360-point k-mesh for the density and further k-points of its own for the field's response): 37 s on 16 vCPUs (AMD EPYC).", "Together these used 24 vCPU-minutes."]}}